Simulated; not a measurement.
{"formula": "Ca3CuGa3", "space_group": "C2/m", "property": "orbital make-up of the electronic states", "method": {"name": "r²SCAN, with Löwdin's projections of the states", "program": "our DFT code", "known_error": "In our tests on 61 crystals, our DFT code and VASP agreed within 0.05 eV on a centre and 1 point on a share nine times in ten, but another choice of orbitals often changes a share by 10 to 60% of itself, and typically moves a centre by 0.1 eV, or by 0.3 for an early metal's d and 0.7 for a metal's p."}, "notes": ["Our DFT code projects the states on free atoms' orbitals, made orthogonal by Löwdin's method, and our own script averages over energy, so counts and shares are approximate.", "A shell's centre is the mean energy of the middle 80% of its filled states, over all its element's atoms, and its marks are the means around their 10% and 90% points. Its count includes its share of the bonds, so a formally empty shell has one too.", "Energies are from the Fermi level, and states are counted down to −12 eV, or −17 for Ga 4s and Ga 4p. A shell may have gaps between its marks, so its centre is a mean and needn't be a level. Weight in a distant band can pull a mark far out, and the centre too.", "Densities of states are of both spins, and are converged to about 5%, except beside narrow peaks and in dips. Those at the Fermi level are averaged over about 0.1 eV, so beside a steep edge they take in its tail.", "The rest of the states lies in shells that aren't named, such as most elements' outer s, or in no orbital, as between the atoms. Most metals' empty p shells aren't projected on, so their neighbours' counts and shares take in part of that weight.", "The empty d shell of Ca is projected on for the shares, and not for the counts.", "The d shell of Ca is wide enough to take in part of the neighbours' states, so its weight at the Fermi level can be too high."], "structure": {"cell": {"a": 10.844, "b": 4.42, "c": 14.583, "beta": 110.92}, "sites": [["Ca", "4i", 0.0292, 0, 0.385], ["Ca", "4i", 0.1057, 0, 0.923], ["Ca", "4i", 0.2503, 0, 0.2305], ["Cu", "4i", 0.2556, 0, 0.5998], ["Ga", "4i", 0.3482, 0, 0.4569], ["Ga", "4i", 0.3974, 0, 0.9211], ["Ga", "4i", 0.4484, 0, 0.7607]], "relaxed_in": "r²SCAN", "starting_structure": "a calculated one from the Alexandria database"}, "values": {"filled_shells": {"Cu 3d": {"electrons_per_atom": 9.7, "centre_eV": -3.14, "lower_mark_eV": -3.6, "upper_mark_eV": -2.6}, "Ga 4s": {"electrons_per_atom": 1.5, "centre_eV": -6.03, "lower_mark_eV": -7.9, "upper_mark_eV": -2.3}, "Ga 4p": {"electrons_per_atom": 2.9, "centre_eV": -1.74, "lower_mark_eV": -5.0, "upper_mark_eV": -0.3}}, "states_at_the_fermi_level_per_eV_per_atom": 0.64, "mean_states_per_eV_per_atom_in_ranges_from_the_fermi_level": {"−1.5 to 0 eV": 0.58, "−0.3 to 0 eV": 0.64, "0 to 0.3 eV": 0.59, "0 to 1.5 eV": 0.5}, "shares_at_the_fermi_level_percent": {"Ga 4p": 55, "Ca 3d": 33, "Cu 3d": 3, "Ga 4s": 2, "the rest": 8}, "states_at_the_fermi_level_per_eV_per_atom_of_its_element": {"Ca 3d": 0.49, "Cu 3d": 0.12, "Ga 4s": 0.034, "Ga 4p": 0.82}}, "ground_state": {"method": "r²SCAN", "program": "our DFT code", "energy_above_hull_meV_per_atom": 20, "magnetic_order": "none"}, "notes_on_the_results": {"notes": ["Within 1.5 eV of the Fermi level the density of states, per eV and atom and averaged over about 0.1 eV, is highest (0.69) at +1.25 eV. Within 1.5 eV of the Fermi level it is lowest (0.32) at +0.95 eV."]}, "run_times": {"this_property": ["Our DFT code, r²SCAN single point with density of states, 2 runs (14 atoms, 9×9×9 k-mesh, 16×16×16 k-mesh for the density of states): 3.5 to 3.7 min each on 16 vCPUs (AMD EPYC).", "Of these, the runs added for the analysis of the shells (methods run: r²SCAN) used 55 vCPU-minutes.", "Of these, the runs added for the analysis of the Fermi level (methods run: r²SCAN) used 59 vCPU-minutes.", "A calculation may also rest on runs that weren't added for it."]}}